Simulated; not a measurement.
{"formula": "CsSe2IO8", "space_group": "C2/m", "property": "relaxed structure and formation energy", "method": {"name": "r²SCAN", "program": "dft", "known_error": "On oxides and halides in our tests, it missed measured formation enthalpies by 0.07 eV per atom and volumes by 1% on average. Its competing phases and elements may have used any of our builds. Put on one zero, their energies agreed within 0.13 meV per atom in nine of ten, but about one magnetic run in fifty ended in another state."}, "notes": ["The values with spin–orbit coupling rest on a further run, with no atom moved. All the others leave it out.", "The hull is built from a list of measured and predicted phases of these elements, in the same method. Most of those were relaxed by a learned potential and then loosely by DFT, which in a few left the potential's cell as it was.", "A label such as O1 counts that element's sites, in the structure's order.", "The formation energy is relative to bcc Cs, trigonal Se, solid I₂ and O₂ molecules.", "Our list of phases has no other structure of this formula, so none was compared.", "The gap in r²SCAN is typically 20 to 30% too narrow, by our tests."], "values": {"formation_energy_eV_per_atom": -0.775, "energy_above_hull_meV_per_atom": 23, "cohesive_energy_eV_per_atom": 3.25, "band_gap_eV": 2.6, "gap_is_direct": false, "least_direct_gap_eV": 2.77, "density_g_per_cm3": 4.15, "volume_Å3_per_atom": 18.18, "magnetic_order": "none", "formation_energy_with_spin_orbit_eV_per_atom": -0.774, "band_gap_with_spin_orbit_eV": 2.61, "least_direct_gap_with_spin_orbit_eV": 2.79, "dimensions_of_bonding": 3, "is_polar": false, "nearest_neighbours_Å": {"Se–O": 1.61, "I–O": 2.14, "Cs–O": 3.09}, "neighbours": {"Cs": "10 O (2 at 3.09, 4 at 3.20 and 4 at 3.43 Å)", "Se": "4 O (2 at 1.61 and 2 at 1.72 Å) [SeO₄ tetrahedron, angles 98 to 119°]", "I": "4 O at 2.14 Å [IO₄ square, angles 85 to 95°]", "O1": "1 Se at 1.61 Å and 1 Cs at 3.09 Å", "O2": "1 Se at 1.61 Å and 2 Cs at 3.20 Å", "O3": "1 Se at 1.72 Å, 1 I at 2.14 Å (Se–O–I 126°) and 1 Cs at 3.43 Å"}, "lowest_mixture_of_other_formulas": [{"formula": "Cs2Se2O7", "space_group": "C2/c", "share_of_atoms": 0.458, "formation_energy_eV_per_atom": -1.216, "structure_is_by_analogy": true}, {"formula": "I2O5", "space_group": "P2_1/c", "share_of_atoms": 0.292, "formation_energy_eV_per_atom": -0.221, "structure_is_from": "the Materials Project"}, {"formula": "SeO2", "space_group": "P4_2/mbc", "share_of_atoms": 0.25, "formation_energy_eV_per_atom": -0.705, "structure_is_from": "the Materials Project"}], "energy_above_that_mixture_meV_per_atom": 23}, "structure": {"cell": {"a": 11.416, "b": 5.487, "c": 7.782, "beta": 116.48}, "sites": [["Cs", "2a", 0, 0, 0], ["Se", "4i", 0.2027, 0, 0.6585], ["I", "2d", 0, 0.5, 0.5], ["O", "4i", 0.1769, 0, 0.4373], ["O", "4i", 0.3504, 0, 0.8259], ["O", "8j", 0.1214, 0.2362, 0.7033]], "relaxed_in": "r²SCAN", "before_relaxation": {"source": "a calculated one from the Alexandria database", "space_group": "C2/m", "cell": {"a": 11.97, "b": 5.561, "c": 8, "beta": 117.66}, "sites": [["Cs", "2a", 0, 0, 0], ["Se", "4i", 0.199, 0, 0.6573], ["I", "2d", 0, 0.5, 0.5], ["O", "4i", 0.1736, 0, 0.4377], ["O", "4i", 0.3442, 0, 0.8276], ["O", "8j", 0.1194, 0.2375, 0.7011]]}}, "notes_on_the_results": {"notes": ["DFT reaches this structure both by itself and after a learned potential has taken the relaxation's first steps. No distortion of lower symmetry was looked for, except any that an order of spins or orbitals brings, so the crystal may be unstable against one.", "Through its 4 O, Se shares corners with 2 I. Through its 4 O, I shares corners with 4 Se. That count leaves out Cs.", "No moments survive from a start with parallel spins.", "The band gap is indirect, from a point near k = (1, 0.37, −0.39) to a point near k = (0.22, 0, 0.37). The least direct gap lies at a point near k = (0.83, 0, −0.17). Here k is in the reciprocal axes of the conventional cell."]}, "run_times": {"relaxation_and_ground_state": ["The learned potential PET-MAD, first guess at the structure, which DFT may not use (12 atoms): 11 s on 4 vCPUs (AMD EPYC).", "r²SCAN single point, 4 runs (12 atoms): from 8 s (30 k-points) to 23 s (200 k-points) on 4 vCPUs (Intel Xeon), summing to 71 s.", "r²SCAN relaxation, 2 runs (12 atoms, 9 steps): 20 s (30 k-points) and 29 s (48 k-points) on 4 vCPUs (Intel Xeon).", "r²SCAN single point with band energies (12 atoms, 48 k-points, bands at 93 k-points): 11 s on 16 vCPUs (Intel Xeon).", "r²SCAN single point with band energies (12 atoms, 48 k-points, bands at 55 k-points): 20 s on 4 vCPUs (Intel Xeon).", "r²SCAN+SOC single point with band energies (12 atoms, 30 k-points, bands at 13 k-points): 13 s on 16 vCPUs (Intel Xeon).", "Together these used 16 vCPU-minutes."]}}